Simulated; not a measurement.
{"formula": "Cs4NaAu3", "space_group": "Pmm2", "property": "plasma frequency and Fermi velocity", "method": {"name": "r²SCAN", "program": "The DFT code and BoltzTraP2 26.3.1", "known_error": "In our tests on 28 metals, its plasma frequencies missed the measured ones by 13% in the median and were mostly too high, most of all in the magnets Fe and FeSn, at 1.7 and 2.6 times the measured."}, "notes": ["BoltzTraP2 interpolated the bands from 273 irreducible k-points. The sums over the Fermi surface are at 300 K, without spin–orbit coupling. The plasma frequency is Drude's, unscreened. All electrons are taken to have one mean free path λ, which isn't calculated. Correlations that make electrons heavier are left out."], "caution": "Some of these results are doubtful; see the notes after them.", "values": {"plasma_frequency_eV": 1.08, "rms_fermi_velocity_1e5_m_per_s": 2.87, "resistivity_times_mean_free_path_1e-16_ohm_m2": 132, "lowest_plasma_frequency_eV": 0.78, "highest_plasma_frequency_eV": 1.38, "resistivity_times_mean_free_path_along_best_axis_1e-16_ohm_m2": 93.1, "resistivity_times_mean_free_path_along_worst_axis_1e-16_ohm_m2": 248}, "structure": {"cell": {"a": 5.14, "b": 5.19, "c": 13.53}, "sites": [["Cs", "1a", 0, 0, 0], ["Cs", "1b", 0, 0.5, 0.4461], ["Cs", "1c", 0.5, 0, 0.2499], ["Cs", "1d", 0.5, 0.5, 0.7777], ["Na", "1a", 0, 0, 0.6497], ["Au", "1b", 0, 0.5, 0.1789], ["Au", "1c", 0.5, 0, 0.539], ["Au", "1d", 0.5, 0.5, 0.0653]], "relaxed_in": "r²SCAN", "starting_structure": "a calculated one from the Alexandria database"}, "ground_state": {"method": "r²SCAN", "program": "dft", "energy_above_hull_meV_per_atom": 43, "magnetic_order": "none"}, "notes_on_the_results": {"notes": ["The plasma frequency is 1.38 eV along a, 1.01 along b and 0.78 along c, with a root mean square of 1.08. On their own k-mesh, these sums have 0.25 states per eV and atom at the Fermi level.", "The resistivity times λ is 93.1 × 10⁻¹⁶ Ω m² along a, 126 along b and 248 along c, with a harmonic mean of 132.", "In this method it has few carriers, whose number rests on a slight overlap of the bands, so these figures are only rough."]}, "run_times": {"this_property": ["r²SCAN single point with band energies (8 atoms, 128 k-points, bands at 48 k-points): 44 s on 4 vCPUs (Intel Xeon).", "r²SCAN single point with band energies, 4 runs (8 atoms, 128 k-points): from 22 s (bands at 273 k-points) to 43 s (bands at 320 k-points) on 16 vCPUs, summing to 2.1 min.", "BoltzTraP2, band interpolation and Boltzmann transport, 3 runs (8 atoms, 3 bands): from 3 s (120 irreducible k-points) to 4 s (48 irreducible k-points) on 4 vCPUs (Intel Xeon), summing to 10 s.", "Together these used 37 vCPU-minutes."]}}